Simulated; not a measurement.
{"formula": "Ca2Bi2O5", "space_group": "P-1", "property": "Seebeck coefficient against doping and temperature", "of": {"carriers": "electrons"}, "method": {"name": "Boltzmann equation at a constant relaxation time, on HSE06's bands without spin–orbit coupling, as our own script fitted them to its levels and r²SCAN's", "program": "The DFT code and BoltzTraP2 26.3.1", "known_error": "In our only tests with gaps over 1 eV in r²SCAN, on three oxides and TiCoSb, whose gaps reach 2.2 eV, it fell short of all 14 measured coefficients, typically by a third. Those tests were with spin–orbit coupling. Our checks add no k-points between the lines that a note describes, so a value can occasionally be off by several times what they show, above all where many bands cross near an edge, as in a supercell."}, "notes": ["Each mass is that of one parabolic band with as many electrons and the same conductivity or Seebeck coefficient.", "The values without an axis are for grains of all orientations side by side. In so low a symmetry the axes are the conductivity's principal ones, which are found anew at each doping and temperature.", "While one sign of carrier conducts, the coefficient depends on how the relaxation time changes with energy, and not on its length. The second set of values has scattering in proportion to the density of states, which in doped crystals missed measurements by more, nearly always falling short, and sometimes had the wrong sign.", "The highest power factor is sought among the dopings of 10¹⁷ to 10²¹ per cm³ that give the coefficient the carriers' own sign, and leave the Fermi level within 0.5 eV of the gap.", "Doping only moves the Fermi level in the static crystal's bands, which is crude at 10²¹ per cm³. Phonon drag and polarons are left out, and whether the crystal can be so doped or so heated isn't calculated."], "caution": "Some of these results are doubtful; see the notes after them.", "values": {"net_doping_per_cm3": [1e+18, 1e+19, 1e+20, 1e+21], "seebeck_coefficient_microvolt_per_K": {"300 K": [-631, -433, -236, -36], "600 K": [-671, -472, -273, -59], "900 K": [-692, -494, -294, -86]}, "seebeck_coefficient_with_scattering_by_density_of_states_microvolt_per_K": {"300 K": [-604, -406, -213, -48], "600 K": [-666, -468, -270, -67], "900 K": [-691, -493, -294, -87]}, "seebeck_coefficient_by_axis_microvolt_per_K": {"best conducting": {"300 K": [-639, -440, -243, -42], "600 K": [-675, -477, -277, -59], "900 K": [-691, -493, -293, -78]}, "second": {"300 K": [-611, -413, -214, -14], "600 K": [-655, -456, -257, -51], "900 K": [-687, -488, -289, -94]}, "third": {"300 K": [-660, -462, -265, -44], "600 K": [-694, -495, -296, -84], "900 K": [-725, -526, -328, -133]}}, "conductivity_over_relaxation_time_1e18_per_ohm_m_s": {"300 K": [0.0091, 0.091, 0.88, 5.8], "600 K": [0.0063, 0.063, 0.61, 4.2], "900 K": [0.0047, 0.047, 0.45, 3.2]}, "conductivity_over_relaxation_time_by_axis_1e18_per_ohm_m_s": {"best conducting": {"300 K": [0.018, 0.18, 1.7, 13], "600 K": [0.013, 0.13, 1.3, 9.0], "900 K": [0.0097, 0.097, 0.94, 6.8]}, "second": {"300 K": [0.0082, 0.082, 0.76, 3.7], "600 K": [0.0049, 0.049, 0.46, 2.7], "900 K": [0.0034, 0.034, 0.33, 2.2]}, "third": {"300 K": [0.0012, 0.012, 0.12, 1.1], "600 K": [0.001, 0.01, 0.1, 0.8], "900 K": [0.00086, 0.0086, 0.085, 0.7]}}, "fermi_level_above_the_conduction_band_bottom_eV": {"300 K": [-0.14, -0.08, -0.01, 0.09], "600 K": [-0.32, -0.2, -0.08, 0.08], "900 K": [-0.52, -0.34, -0.16, 0.06]}, "conductivity_mass_in_electron_masses": {"300 K": [3.1, 3.1, 3.2, 4.9], "600 K": [4.5, 4.5, 4.6, 6.7], "900 K": [6.0, 6.0, 6.2, 8.7]}, "seebeck_mass_in_electron_masses": {"300 K": [2.9, 2.9, 2.8, 1.2], "600 K": [2.0, 2.0, 1.9, 0.99], "900 K": [1.6, 1.5, 1.5, 1.0]}, "highest_power_factor_over_relaxation_time_1e10_W_per_m_K2_s": {"300 K": 5.3, "600 K": 5.3, "900 K": 4.9}, "doping_at_that_power_factor_per_cm3": {"300 K": 2e+20, "600 K": 2e+20, "900 K": 3e+20}, "seebeck_coefficient_at_that_power_factor_microvolt_per_K": {"300 K": -184, "600 K": -198, "900 K": -199}, "gap_of_these_bands_eV": 3.73}, "structure": {"cell": {"a": 10.112, "b": 10.165, "c": 10.524, "alpha": 107.45, "beta": 116.87, "gamma": 93.32}, "sites": [["Ca", "2i", 0.0232, 0.4407, 0.3368], ["Ca", "2i", 0.071, 0.6709, 0.161], ["Ca", "2i", 0.1552, 0.9101, 0.9771], ["Ca", "2i", 0.2992, 0.2841, 0.1855], ["Ca", "2i", 0.3947, 0.653, 0.4848], ["Ca", "2i", 0.3993, 0.8426, 0.8538], ["Bi", "2i", 0.0727, 0.8116, 0.5341], ["Bi", "2i", 0.189, 0.0734, 0.3326], ["Bi", "2i", 0.2507, 0.1655, 0.8215], ["Bi", "2i", 0.2926, 0.5572, 0.0138], ["Bi", "2i", 0.3484, 0.4248, 0.6478], ["Bi", "2i", 0.4793, 0.9305, 0.3051], ["O", "2i", 0.0248, 0.0636, 0.7223], ["O", "2i", 0.0722, 0.5858, 0.9231], ["O", "2i", 0.1029, 0.1203, 0.1382], ["O", "2i", 0.12, 0.4239, 0.5786], ["O", "2i", 0.1362, 0.769, 0.7366], ["O", "2i", 0.152, 0.6708, 0.4081], ["O", "2i", 0.1949, 0.3403, 0.9668], ["O", "2i", 0.2228, 0.8829, 0.22], ["O", "2i", 0.3015, 0.959, 0.6773], ["O", "2i", 0.3254, 0.4049, 0.4339], ["O", "2i", 0.3315, 0.0897, 0.9968], ["O", "2i", 0.3251, 0.606, 0.232], ["O", "2i", 0.3991, 0.8324, 0.0724], ["O", "2i", 0.4286, 0.1331, 0.3409], ["O", "2i", 0.441, 0.638, 0.7257]], "relaxed_in": "r²SCAN", "starting_structure": "a calculated one from the Materials Project"}, "ground_state": {"method": "r²SCAN", "program": "dft", "energy_above_hull_meV_per_atom": 7, "magnetic_order": "none"}, "notes_on_the_results": {"notes": ["The bands are r²SCAN's, corrected by a fit to HSE06's own levels at 48 k-points. Near the edges the fit misses a point that is left out of it by about 10 meV, on average.", "The bands have a gap of 3.73 eV, against a gap of 3.10 eV in r²SCAN.", "Within 0.3 eV of their bottom, the conduction bands have minima at the zone-boundary point k = (0.5, 0, 0) (one valley) and at Γ (one valley, 0.22 eV higher). Here k is in the reciprocal axes of the conventional cell. Valleys with a barrier of under 15 meV between them count as one. Where two bands cross, the interpolation can make the crossing look like a valley.", "These bands leave out spin–orbit coupling, which in so large a cell could need more than the 108 GiB of memory that we gave a run. It would change the coefficient wherever it splits or moves a band's edge. In the DFT code's r²SCAN, the bands have a gap of 3.02 eV with it, and a gap of 3.09 eV without.", "The sums count the calculated bands' states within 1.2 eV of the band edges, with BoltzTraP2's limit on the Fermi function's argument (fd._FD_XMAX) set to 60. For the second set, our script finds the mean squared velocity at each energy in bins of 0.005 meV, on up to eight randomly shifted k-meshes.", "BoltzTraP2 interpolated the bands from 1,364 k-points that symmetry leaves distinct, and misses further points near the edges by about 1 meV. The crystal's lattice planes lie up to 9.4 Å apart, so each k-point near a band edge was put on a line of 16 across the zone, at right angles to those planes. As a check, the sums were repeated with lines of half as many, and with a Fourier series that is smoother from one line to the next, each time with other random shifts. That changes the given tables of Seebeck coefficients and conductivities by 2% or less, with a coefficient's size taken as at least 86 μV/K and at most 500.", "The remaining notes are on the crystal's structure and ground state.", "Learned potentials relaxed some other structures of this formula and put them higher, and DFT didn't calculate them, so one may still be lower.", "Without spin–orbit coupling, a wide gap in r²SCAN of an oxide of Bi is typically within about 10% of the measured edge of absorption."]}, "run_times": {"this_property": ["r²SCAN single point with band energies, 5 runs (54 atoms, 18 k-points): from 19 s (bands at 6 k-points) to 66 s (bands at 63 k-points) on 16 vCPUs (AMD EPYC), summing to 4.1 min.", "Gaussian-process model of a hybrid's correction to the bands, 4 runs: 1 to 3 s each on 4 vCPUs (AMD EPYC), summing to 8 s.", "HSE06 single point with band energies, 7 runs (54 atoms, 8 k-points, bands at 6 k-points, light settings): 37 to 46 s each on 32 vCPUs (AMD EPYC), summing to 4.9 min.", "r²SCAN single point with band energies, 19 runs (54 atoms, 18 k-points): from 75 s (bands at 65 k-points) to 4.6 min (bands at 64 k-points) on 16 vCPUs (Intel Xeon), summing to 41 min.", "BoltzTraP2, band interpolation and Boltzmann transport, 3 runs (54 atoms, 31 bands): from 32 s (684 irreducible k-points) to 39 s (1,364 irreducible k-points) on 4 vCPUs (Intel Xeon), summing to 1.8 min.", "BoltzTraP2, band interpolation and search for valleys (54 atoms, 31 bands, 141 irreducible k-points): 3 s on 4 vCPUs (Intel Xeon).", "Together these used 15 vCPU-hours."]}}